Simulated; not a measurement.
{"formula": "CrWF6", "space_group": "R-3", "property": "orbital make-up of the electronic states", "method": {"name": "r²SCAN+U (U = 1 eV on Cr and 3 eV on W), with Löwdin's projections of the states", "program": "our DFT code", "known_error": "In our tests on eleven compounds of Cr to Ni, VASP's U, which acts on other orbitals than our DFT code's, gave the d states 1 to 9 points more of the valence edge, in one made the lowest empty state another band's, and moved the d states' centre up by up to 0.4 eV and the anion's p down by up to 0.6 in the five where those were compared, while another choice of orbitals often changes a share by 10 to 60% of itself."}, "notes": ["Our DFT code projects the states on free atoms' orbitals, made orthogonal by Löwdin's method, and our own script averages over energy, so counts and shares are approximate.", "A shell's centre is the mean energy of the middle 80% of its filled states, over all its element's atoms, and its marks are the means around their 10% and 90% points. Its count includes its share of the bonds, so a formally empty shell has one too.", "What a shell has below the lowest energy that is counted, as in the 2s bands of N, O and F, is left out, so its count can be short.", "Energies are from the valence-band top, and states are counted down to −12 eV. A shell may have gaps between its marks, so its centre is a mean and needn't be a level. Weight in a distant band can pull a mark far out, and the centre too.", "The U lowers the filled states of the shell that it acts on and raises the empty ones, so these figures depend on its size.", "The shares of the highest filled and the lowest empty state are means over any states that are degenerate with them. Those within 0.3 eV can differ, since a flatter band nearby can outweigh that state.", "The rest of the states lies in shells that aren't named, such as most elements' outer s, or in no orbital, as between the atoms. Most metals' empty p shells aren't projected on, so their neighbours' counts and shares take in part of that weight.", "These states are calculated without spin–orbit coupling, which would split W 5d.", "The remaining notes are on the crystal's structure and ground state.", "The gap in r²SCAN+U may be too narrow, but a U on Mo or W can also open a gap in a crystal that is really a metal.", "The magnetic orders were compared without spin–orbit coupling, which is strong on W, and can change which is lowest.", "r²SCAN+U can choose the wrong magnetic order, or give one to a crystal that really has none."], "caution": "The crystal's structure or ground state is in some doubt; see the notes after the results.", "structure": {"cell": {"a": 5.065, "c": 13.957}, "sites": [["Cr", "3a", 0, 0, 0], ["W", "3b", 0, 0, 0.5], ["F", "18f", 0.0159, 0.3715, 0.7463]], "relaxed_in": "r²SCAN+U (U = 1 eV on Cr and 3 eV on W)", "starting_structure": "a calculated one from the Alexandria database"}, "values": {"filled_shells": {"Cr 3d": {"electrons_per_atom": 3.8, "centre_eV": -3.48, "lower_mark_eV": -6.9, "upper_mark_eV": -1.6}, "W 5d": {"electrons_per_atom": 3.7, "centre_eV": -2.38, "lower_mark_eV": -7.0, "upper_mark_eV": -0.1}, "F 2p": {"electrons_per_atom": 5.6, "centre_eV": -5.37, "lower_mark_eV": -7.1, "upper_mark_eV": -3.9}}, "shares_within_0.3_eV_of_the_valence_band_top_percent": {"W 5d": 74, "F 2p": 23, "Cr 3d": 2, "the rest": 1}, "shares_within_0.3_eV_of_the_conduction_band_bottom_percent": {"Cr 3d": 72, "F 2p": 13, "W 5d": 6, "the rest": 9}, "shares_of_the_highest_filled_state_percent": {"W 5d": 72, "F 2p": 26, "the rest": 3}, "shares_of_the_lowest_empty_state_percent": {"Cr 3d": 70, "W 5d": 11, "F 2p": 10, "the rest": 9}}, "ground_state": {"method": "r²SCAN+U", "program": "our DFT code", "energy_above_hull_meV_per_atom": 0, "magnetic_order": "ferrimagnetic", "kind_of_order_is_decided_in_this_method": false}, "notes_on_the_results": {"notes": ["The remaining notes are on the crystal's structure and ground state.", "The magnetic order is undecided, since the lowest states are too close to rank with confidence."]}, "run_times": {"this_property": ["Our DFT code, r²SCAN+U single point with density of states (8 atoms, 6×6×6 k-mesh, 13×13×13 k-mesh for the density of states, spin-polarised): 23 s on 16 vCPUs (AMD EPYC)."]}}